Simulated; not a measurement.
{"step": "W(C2H5)F2* → W(C2H5)F* + F*", "face": "W(110)", "about": "Part of a network of reactions for the thermal atomic layer deposition of W on itself. The slab was cut from the crystal at rev-vdW-DF2's lattice (a = 3.172 Å), and is 6.7 Å thick, with its lowest 50% of atoms held. In rev-vdW-DF2's tests of this slab with Cl, CO and an adatom, a finer k-mesh than the energies' moved an energy of adsorption by up to 0.04 eV (2.1%), a wider cell (where the site was the same) by 0.010 eV (0.5%), and more held layers by 0.02 eV (0.8%), where the percentages are of those energies' mean size.", "method": "Plane-wave PAW DFT in our DFT code. rev-vdW-DF2 made the structures and vibrations, from starts that learned potentials proposed, and r²SCAN+rVV10, optB88-vdW and RPBE are single points on those structures. optB88-vdW is close kin to rev-vdW-DF2, so their agreement shows little, and RPBE has no dispersion, so it binds large fragments too weakly. A star marks what is adsorbed. Each fragment is alone in its cell on a clean face, where a film that grows is crowded and rough. Energies are electronic, with no zero-point energy unless they say so. The slab is W64, with its lowest 32 atoms held, in a cell of 1.14 nm² by 25 Å, with a dipole correction. Its k-mesh is 3×3 for structures and 3×3 for energies, which are extrapolated from a Gaussian smearing of 0.2 eV. Each energy had a search for lower electronic states. rev-vdW-DF2's also tested for a magnet, and the other methods have spin only where it found one. Wavenumbers are with the slab held still, so by the reduced mass the stretch of a bond to one of its atoms is too low, by up to about half where that atom is much the lighter. Reactants and products are each at their lowest found, and apart, from runs that aren't among those timed here. Atoms count as bonded within 1.22 times the sum of their covalent radii plus 0.1 Å, and hollows of different stacking aren't told apart.", "search": "The learned potential PET-MAD began 18 scans and 40 guesses with the bonds half made, and refined the lowest, which it also tried at 24 other places. Another learned potential climbed from 32 copies of the lowest tops. DFT tried 2 of the lowest paths, and a lower one may exist. Moves between sites and conformers are taken to be faster than the step. One calculator jumped between all these structures, which is the likely cause of any warning on its trajectory's energy.", "known_errors": ["Against 15 barriers of small molecules on Ru, Rh, Ir and NiAl, derived from measurements (three are those of functionals that match molecular beams, one of them RPBE), the mean absolute error was 0.41 eV (46% of the mean size) in rev-vdW-DF2, 0.50 (55%) in r²SCAN+rVV10, 0.35 (39%) in optB88-vdW and 0.16 (18%) in RPBE. On average rev-vdW-DF2 put the 7 from the gas 0.56 eV (77%) too low, the 5 splittings on the surface 0.29 eV (31%) too low and the 3 recombinations 0.28 eV (22%) too high. In rev-vdW-DF2, 29 differences between them of over 0.2 eV (0.87 on average) were 58% off, and 86% had the right sign. So rev-vdW-DF2 missed our pass mark (0.2 eV and 25%, with differences under 50% off and 85% right in sign). RPBE met it. Trends between faces are barely tested. No measured case had a halogen, a precursor or a large ligand, or was on Mo or a silicide.", "In all 26 whole reactions that were checked against tabulated enthalpies (of metal halides, carbonyls and RuO₄), all four methods put the way from the gaseous precursor to the film too far uphill, by a mean 1.6 to 1.9 eV a molecule (47% to 57% of the mean size). Their spread doesn't show this error, and how it's shared among the steps is unknown.", "A random 162 steps were searched again on PET-MAD alone, about three times as hard and from another seed. In rev-vdW-DF2 its top was over 0.1 eV lower (about 14% of a typical barrier) in 24, and that much higher in 11. Only 10 of the lower ones were converged saddles that lead to the products, and those were at most 0.5 eV lower.", "As a test of the program alone, VASP made r²SCAN+rVV10 single points on the same structures for 1099 steps of smaller fragments without spin. Its barriers differed from our DFT code's by a mean 0.004 eV (0.6% of their mean size), and by at most 0.03."], "outcome": "The top is a saddle that was converged on DFT's forces, with a negative curvature along its mode. DFT relaxations from its two sides gave the structures before and after it. Those could stop at 0.05 eV/Å, so either may be a shelf and no true minimum.", "top_above_the_reactants_eV": {"rev-vdW-DF2": 0.34, "r²SCAN+rVV10": 0.39, "optB88-vdW": 0.34, "RPBE": 0.28, "range": "0.11 eV, 33% of their mean size (0.05 eV without RPBE)"}, "reaction_energy_eV": {"rev-vdW-DF2": -0.07, "r²SCAN+rVV10": -0.07, "optB88-vdW": -0.06, "RPBE": -0.07, "range": "0.01 eV, of values near zero (0.01 eV without RPBE)", "signs": "agree"}, "rates": {"about": "By transition-state theory, at kT/h over the highest in free energy of the top and the two sides, with no tunnelling, diffusion or count of equivalent paths. Where two fragments meet, a constant is per site, and is to be multiplied by both coverages. The adsorbate's atoms vibrate harmonically on a rigid slab, with imaginary modes and those under 50 cm⁻¹ raised to that, which understates the entropy of what is loosely bound.", "°C": [200, 300, 400], "forward": {"rev-vdW-DF2_zero_point_change_to_the_top_eV": -0.04, "rev-vdW-DF2_prefactor_over_the_top_at_300_°C_per_s": "2.8e+13", "log10_rate_constant_per_s": {"rev-vdW-DF2": [10.2, 10.8, 11.2], "r²SCAN+rVV10": [9.6, 10.3, 10.8], "optB88-vdW": [10.2, 10.8, 11.2], "RPBE": [10.8, 11.3, 11.6], "range": [1.2, 1.0, 0.8], "range_without_RPBE": [0.6, 0.5, 0.4]}}, "backward": {"rev-vdW-DF2_zero_point_change_to_the_top_eV": 0.0, "rev-vdW-DF2_prefactor_over_the_top_at_300_°C_per_s": "6.2e+12", "log10_rate_constant_per_s": {"rev-vdW-DF2": [8.5, 9.3, 9.8], "r²SCAN+rVV10": [8.0, 8.8, 9.4], "optB88-vdW": [8.6, 9.3, 9.9], "RPBE": [9.1, 9.7, 10.2], "range": [1.1, 0.9, 0.8], "range_without_RPBE": [0.6, 0.5, 0.5]}}}, "in_rev-vdW-DF2": {"apart": {"W(C2H5)F2*": "W to 4 W; C to 1 W; H to 1 W; F to 1 W", "W(C2H5)F*": "W to 4 W; C to 1 W; H to 1 W", "F*": "F to 2 W"}, "along_the_path": {"before": {"eV_against_the_top_on_the_structures_mesh": -0.34, "parting_W1–F9_Å": 2.12, "bonded": "W to 4 W; C to 1 W; H to 1 W; F to 1 W"}, "top": {"eV_against_the_top_on_the_structures_mesh": 0.0, "parting_W1–F9_Å": 3.03, "bonded": "W to 4 W; C to 1 W; H to 1 W; F to 1 W"}, "after": {"eV_against_the_top_on_the_structures_mesh": -0.28, "parting_W1–F9_Å": 3.75, "bonded": "W to 4 W; C to 1 W; H to 1 W; F to 3 W"}}, "at_the_top": {"bonds_to_the_slab_Å": {"W1–W(s)": [2.57, 2.57, 2.88, 2.95], "C2–W(s)": [2.42], "H4–W(s)": [1.99], "F9–W(s)": [1.98]}, "own_bonds_Å": {"W1–C2": 2.12, "C2–H4": 1.17, "C2–C5": 1.53, "W1–F10": 1.9}, "bader_charge_e": -0.84, "bader_charges_e": {"W1": 0.88, "C2": -0.45, "C5": 0.01, "F9": -0.69, "F10": -0.65}, "work_function_eV": {"clean": 5.02, "with_it": 4.98}, "d_band_centre_of_the_bonded_atoms_when_clean_eV": 0.0, "largest_move_of_a_slab_atom_Å": 0.15, "wavenumbers_cm-1": "104i 53 57 74 86 101 128 136 140 161 236 318 460 477 595 613 878 955 982 1121 1199 1347 1409 1426 1444 2142 2874 2917 2979 3000", "structure_Å": "W1 0.00 0.00 2.05; C2 1.67 -1.20 2.56; H3 2.22 -0.43 3.14; H4 2.55 -1.65 1.93; C5 1.19 -2.34 3.47; H6 0.48 -1.99 4.24; H7 0.70 -3.14 2.89; H8 2.04 -2.79 4.00; F9 -2.47 1.74 1.94; F10 -0.64 0.50 3.77; W(s) -1.83 1.30 0.12; W(s) -0.98 -1.28 0.05; W(s) 0.89 1.36 0.05; W(s) 1.77 -1.24 0.14"}}, "run_times": ["a search for a fragment's poses with the learned potential PET-MAD (74 atoms): 624 s on 16 vCPUs (AMD EPYC).", "a search for a step's saddles with the learned potential PET-MAD (74 atoms): 584 s on 16 vCPUs (AMD EPYC).", "rev-vdW-DF2 search for a saddle and its ends in our DFT code, with the learned potential PET-MAD choosing the steps (74 atoms): 2,500 s on 16 vCPUs (Intel Xeon).", "rev-vdW-DF2 relaxation of a slab in our DFT code (64 atoms): 78 s on 16 vCPUs (Intel Xeon).", "rev-vdW-DF2 single point on a slab in our DFT code, with a search for lower electronic states, 3 runs (64 to 74 atoms): 122 to 416 s each on 16 vCPUs (AMD EPYC, Intel Xeon).", "r²SCAN+rVV10 single point on a slab in our DFT code, with a search for lower electronic states, 2 runs (64 to 74 atoms): 151 to 486 s each on 16 vCPUs (AMD EPYC, Intel Xeon).", "optB88-vdW single point on a slab in our DFT code, with a search for lower electronic states, 2 runs (64 to 74 atoms): 45 to 66 s each on 16 vCPUs (AMD EPYC).", "RPBE single point on a slab in our DFT code, with a search for lower electronic states, 2 runs (64 to 74 atoms): 29 to 38 s each on 16 vCPUs (AMD EPYC).", "searches for saddles and their ends with a learned potential, and not DFT (74 atoms): 20 s on one shared H100.", "rev-vdW-DF2 force constants of an adsorbate by finite differences in our DFT code, 2 runs (74 atoms): 1,186 to 1,470 s each on 16 vCPUs (AMD EPYC, Intel Xeon)."]}